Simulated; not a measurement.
{"material": "amorphous Dy₀.₉Si₀.₁O₁.₅₅ on SiGe", "family": "amorphous insulators on silicon, germanium and other cubic channels", "design": {"channel": "SiGe", "host": "Dy", "guest": "Si", "share": 0.1, "nitrogen": 0}, "what": "band alignment of amorphous Dy₀.₉Si₀.₁O₁.₅₅ and SiGe(001), as the mean of 10 stacks", "method": "A stack is periodic, with two abrupt interfaces on SiGe(001), and has no native oxide, interlayer, hydrogen or fixed charge. The insulator has just enough extra anions to take the electrons of the faces' cut bonds. The channel is an unstrained, ordered cell of eight atoms, and not a random alloy. The insulator was melted and quenched between the faces by the learned potential PET-MAD, with every mass set to 25 u, under restraints that keep the channel whole, its back bonds free of anions, the anions apart and the film unpolarised. Then r²SCAN relaxed it for up to about eight steps at one k-point, with the channel's inner planes held, and lined up the two sides by the potentials at their atoms. The insulator's edges are medians over 6 cells of the glass alone, which PET-MAD quenched and r²SCAN relaxed. They are from PBE0 with 1/ε∞ of exact exchange, in one snapshot of PET-MAD's zero-point and 300 K vibrations. The channel's edges are HSE06's at r²SCAN's lattice, with the valence edge raised as spin–orbit coupling raises r²SCAN's. The code is our DFT code, but for the channel's lattice and spin–orbit shift and the glass's ε∞, which are VASP's. The optical permittivity is from r²SCAN in VASP.", "check_against_measurements": {"summary": "This method failed its check, against internal photoemission from one group on 12 channels and photoemission from seven groups on silicon. Between channels, a change in the insulator's conduction edge over the channel's valence edge was 0.68 eV off (root mean square), where 0.5 was allowed and predicting no change gives 0.70. A change of insulator was 0.69 eV off for electrons, against 0.64, and 0.87 for holes, against 0.92. Without silica, both were about twice as far off as predicting no change. Against internal photoemission, the conduction edges of insulators other than silica lay 0.5 eV too low on silicon, on average, and 0.5 eV too high on germanium. Barriers for holes were 0.7 eV too high on average, and Al₂O₃'s and HfO₂'s on silicon 0.9 to 2.3 eV too high. Nine of the alloy channels weren't compared, SiGe among them. The channel's gap, which the barrier for electrons subtracts, is unchecked, as are the density, the permittivity and the bonds.", "properties": {}}, "known_limit": "Where our DFT code holds a lanthanide's 4f shell in the core, it uses pslibrary's PAW files with an added f projector. That projector was set by agreement with VASP, so a repeat in VASP isn't wholly independent.", "caveats": ["The potential feels no long-range field, and it sets where the ions near the interface end up, and so the interface's dipole. Melting eight pairs again in r²SCAN moved their mean barriers by up to 0.7 eV, and the standard errors leave that out.", "A stack has a gap if r²SCAN gives it over 0.3 eV at its one k-point. The others are averaged in, and the mean is unsound if they are the majority.", "The learned potential treated Dy as Y. DFT has Dy with its 4f shell in the core, so the edges leave out any 4f levels.", "By our own rule, a cell is partly crystallised if its cations' strongest Bragg peak is over half a perfect crystal's. Glassy ones have 0.15 to 0.4 of it, and some lie between.", "The hybrid's gaps of these glasses can miss those of real films by about 2 eV either way. Silica's is 9.9 eV against a measured 8.9 (Afanas'ev and Stesmans, 2000)."], "percent_of_stacks_with_a_gap": 100.0, "channel_gap_ev": 0.881, "values": {"electron_barrier_ev": 1.924, "hole_barrier_ev": 2.821, "insulator_gap_ev": 5.626, "density_g_cm3": 7.608, "optical_permittivity": 3.649}, "standard_errors_of_sampling": {"electron_barrier_ev": 0.087, "hole_barrier_ev": 0.087, "insulator_gap_ev": 0.075, "density_g_cm3": 0.041, "optical_permittivity": 0.013}, "standard_deviation_between_stacks_ev": 0.244, "with_the_glass_edges_from": {"r2scan": {"electron_barrier_ev": 1.255, "hole_barrier_ev": 1.769}, "hse06": {"electron_barrier_ev": 1.605, "hole_barrier_ev": 2.427}, "dielectric_dependent_pbe0_at_rest": {"electron_barrier_ev": 2.018, "hole_barrier_ev": 2.974}}, "partly_crystallised_but_counted_with_the_rest": {"stacks": "2 of 10", "cells_of_the_glass": "0 of 6"}, "definitions": "The barrier for holes is the channel's valence edge less the insulator's, and that for electrons is the insulator's conduction edge less the channel's. By our own rule, the glass's valence edge passes over one filled level for every 20 anions, which in oxides usually puts it 0.2 to 0.7 eV under the highest, and with nitrogen can put it further. Its conduction edge passes over up to as many empty levels that are spread over fewer than ten atoms.", "run_times": ["r²SCAN and HSE06 on the channel's crystal in our DFT code (8 atoms): 40 s on 16 vCPUs (AMD EPYC).", "melt, quench and vibrations of the glass with PET-MAD, 6 runs (102 atoms): 1,871 to 2,344 s each on 4 vCPUs (AMD EPYC, Intel Xeon).", "r²SCAN relaxation of the glass in our DFT code, 6 runs (102 atoms): 235 to 372 s each on 16 vCPUs (AMD EPYC, Intel Xeon).", "levels of the glass in our DFT code, once with HSE06 and twice with dielectric-dependent PBE0, 6 runs (102 atoms): 291 to 630 s each on 16 vCPUs (AMD EPYC, Intel Xeon).", "melt and quench of the insulator on the channel with PET-MAD, 10 runs (216 atoms): 834 to 1,366 s each on 16 vCPUs (AMD EPYC).", "r²SCAN relaxation of the stack in our DFT code, 10 runs (216 atoms): 158 to 418 s each on 16 vCPUs (AMD EPYC, Intel Xeon)."]}